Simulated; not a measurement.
{"formula": "KCuHfF7", "space_group": "Cmcm", "property": "band gap", "method": {"name": "HSE06, without phonons or spin–orbit coupling, but for the values that name the coupling", "program": "dft", "known_error": "In our tests on 44 magnetic insulators of 3d metals, HSE06 missed the measured gap, mostly an edge of absorption, by 0.7 eV on average, and was usually too wide."}, "notes": ["HSE06's band edges were sought on its k-mesh, at points where the ground state's bands lie at or near their edges, and where its own levels pointed to a narrower gap. So a place that symmetry doesn't fix is usually taken from those bands, and is only rough.", "Excitations within a partly filled d shell can absorb light far below this gap.", "That is with the moments along c, and is only an estimate, since a magnet's band edges may be other states in the two methods.", "Coordinates of k are in the reciprocal axes of the conventional cell.", "The remaining notes are on the crystal's structure and ground state.", "r²SCAN can choose the wrong magnetic order, or give one to a crystal that really has none."], "structure": {"cell": {"a": 8.318, "b": 12.7, "c": 10.026}, "sites": [["K", "8g", 0.2381, 0.0993, 0.25], ["Cu", "8f", 0, 0.135, 0.5707], ["Hf", "8f", 0, 0.3661, 0.0688], ["F", "4a", 0, 0, 0], ["F", "4c", 0, 0.9201, 0.25], ["F", "8f", 0, 0.2057, 0.1107], ["F", "8f", 0, 0.2785, 0.6149], ["F", "8f", 0, 0.4748, 0.6134], ["F", "8g", 0.1396, 0.3643, 0.25], ["F", "16h", 0.2307, 0.3734, 0.0131]], "relaxed_in": "r²SCAN", "starting_structure": "a measured one from the Crystallography Open Database"}, "values": {"band_gap_eV": 5.02, "gap_type": "direct", "valence_top_at": "near k = (0.6, 0.07, 0)", "conduction_bottom_at": "near k = (0.6, 0.07, 0)", "least_direct_gap_eV": 5.02, "band_gap_with_spin_orbit_eV": 5.01, "sizes_of_the_largest_moments_within_atomic_spheres_μB": {"Cu": 0.82}}, "ground_state": {"method": "r²SCAN", "program": "dft", "energy_above_hull_meV_per_atom": 3, "band_gap_eV": 1.58, "band_gap_with_spin_orbit_eV": 1.57, "magnetic_order": "antiferromagnetic"}, "notes_on_the_results": {"notes": ["The conduction bands are as low at Γ, to within 0.01 eV.", "The gap with spin–orbit coupling is HSE06's, less the 0.01 eV that the coupling takes from the gap in r²SCAN on this structure."]}, "run_times": {"this_property": ["HSE06 single point with band energies (40 atoms, 18 k-points, bands at 5 k-points, spin-polarised): 1.8 min on 32 vCPUs (AMD EPYC)."]}}